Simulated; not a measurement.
{"conductor": "NiSi (MnP type)", "space_group": "Pnma", "grain_boundary": "asymmetric 96° boundary (3 -2 5)/(-4 1 -5)", "series": ["Asymmetric high-angle grain boundaries in NiSi (MnP type)"], "method_of_the_energies": "Plane-wave PAW DFT in our DFT code, at 0 K, without vibrations or spin–orbit coupling. The periodic cell has 292 atoms, and two boundaries about 15 Å apart, which an inversion makes alike. r²SCAN relaxed its atoms (to 0.015 eV/Å, on a coarser mesh, and without the program's test for saddles) and its third vector. The energies are single points on a mesh of 18 k-points in the whole zone, in a single layer along the normal, with a Gaussian smearing of 0.15 eV extrapolated to none, and with the search for lower electronic states on. Those in PBEsol and RPBE are on r²SCAN's structures, scaled evenly to each method's own bulk volume. The plane waves fade out smoothly around 480 eV in r²SCAN, 450 eV in PBEsol and 450 eV in RPBE. The boundary's energy is the excess over the perfect crystal, on the same k-points in the plane, so that much of their error cancels.", "method_of_the_resistance": "Landauer transmission at zero bias between two semi-infinite perfect crystals, from plane-wave PAW DFT in our DFT code, in r²SCAN, PBEsol and LAK (the meta-GGA of Lebeda, Aschebrock and Kümmel), all on one structure. The junction's potential comes from a slab of 444 atoms, with about 15 Å or more of each crystal, k-points that span 38 Å or more, a Gaussian smearing of 0.1 eV and no search for lower electronic states. Each crystal's potential comes from a bulk run of its own. The plane waves fade out smoothly around 480 eV in r²SCAN, 360 eV in PBEsol and 570 eV in LAK. The conductance per area, G, is averaged over the electrons' energies at 300 K, with the atoms at rest, and is summed over 50 inequivalent k-points in r²SCAN, on a fixed mesh of 12×8. With G₁ and G₂ the perfect crystals' ballistic conductances, the specific resistance is 1/G − (1/G₁ + 1/G₂)/2, a formula that takes the arriving electrons' directions to be randomised. 1 fΩ m² is 10⁻¹⁵ Ω m². The junction is one boundary of the periodic cell, cut midway to the next on each side, and not relaxed again. The program's second, refined self-consistent run was left out.", "structure_found_by": "Learned potentials only proposed the structures. 4 independent searches, and one more from their best, made 8,117 trials on the learned PET-MAD-XS, many with annealing, that varied the grains' slide and the boundary's number of atoms, and exchanged unlike atoms, at the crystal's own composition. The learned PET-MAD ranked the best, and another learned potential annealed the lowest again. r²SCAN relaxed 20 candidates, and this is the lowest that ended soundly, as the relaxation's mesh ranked them. No larger repeat was tried, and the search kept the boundary to a layer about 10 Å thick.", "tests": "These tests began from our usual meshes, which have a single layer of k-points along the normal. We tested one randomly drawn high-angle boundary in each of nine conductors, in r²SCAN. Grains about 1.7 times as thick changed the energy by at most 3%. Outside MoSi2, they changed the resistance by 4% in Cu and by under 2% in the rest. In six, 18 Å of each crystal in place of 11, and a finer sum over k-points, each changed the resistance by under 1%. MoSi2's changed by 7% with a longer slab and by 2% with a finer sum. Searches twice as long, from other seeds, changed the energy by at most 1.9% for eight boundaries in elemental metals and eight in compounds, but two of their resistances by 5 and 9%. For one boundary each in CoAl, RhAl, IrAl, NiSi and NiSi2, 22 Å of each crystal in place of 15 changed the resistance by at most 0.4%, though a crystal's potential had strayed by up to 0.5 eV. On 15 ordered grain boundaries in 11 conductors, 25 Å of each crystal in the slab changed the resistance by at most 0.5%. As a second code, SIESTA with TBtrans repeated 21 of our smaller general boundaries and faults in PBEsol, on the same structures and by the same formula. Of those, 9 had guests, and all were drawn at random. Our DFT code's whole resistance differed from SIESTA's by a median 0.9%, and by at most 19%.", "lab_check": "We found no usable measurement of the resistance of a boundary or fault in such a compound. On elemental metals' clean boundaries this method missed its lab check, as in earlier studies, since real polycrystals resisted up to several times as much. These energies haven't been compared with measurements.", "geometry": {"chosen": "At random, from the boundaries with unlike planes on the two sides that fit a small periodic cell, are turned by over 15° and lie over 10° from a symmetric one. It stands for a general boundary, but isn't a draw from a real film's.", "lower grain": {"plane": "(3 -2 5)", "along_x": "[1 -1 -1]"}, "upper grain": {"plane": "(-4 1 -5)", "along_x": "[1 -1 -1]"}, "disorientation_deg": 96, "that_smallest_equivalent_rotation's_axis_from_the_boundary's_normal_deg": 90, "largest_strain_of_either_grain_in_the_plane_percent": 0.01, "r²SCAN_lattice_constants_A": [5.111, 3.345, 5.569]}, "doubts": ["Some of these results are doubtful; see the notes after them."], "energy_J_m2": {"r²SCAN": 1.08, "PBEsol": 1.06, "RPBE": 0.94}, "resistance": {"r²SCAN": {"specific_resistance_fOhm_m2": 2.1, "conductance_per_fOhm_m2": 0.2669, "perfect_crystal's_ballistic_conductance_per_fOhm_m2": {"lower grain": 0.599, "upper grain": 0.615}, "percent_of_channels_reflected": {"lower grain": 55.5, "upper grain": 56.6}, "percent_that_must_reflect_for_want_of_a_channel_at_the_same_wavevector_of_this_cell": {"lower grain": 8.0, "upper grain": 10.0}, "change_in_the_resistance_on_every_other_k_point_percent": -0.6}, "PBEsol": {"specific_resistance_fOhm_m2": 2.03, "conductance_per_fOhm_m2": 0.2737, "perfect_crystal's_ballistic_conductance_per_fOhm_m2": {"lower grain": 0.606, "upper grain": 0.624}, "percent_of_channels_reflected": {"lower grain": 54.8, "upper grain": 56.2}, "percent_that_must_reflect_for_want_of_a_channel_at_the_same_wavevector_of_this_cell": {"lower grain": 7.0, "upper grain": 9.0}, "change_in_the_resistance_on_every_other_k_point_percent": -1.1}, "LAK": {"specific_resistance_fOhm_m2": 2.17, "conductance_per_fOhm_m2": 0.2613, "perfect_crystal's_ballistic_conductance_per_fOhm_m2": {"lower grain": 0.596, "upper grain": 0.608}, "percent_of_channels_reflected": {"lower grain": 56.2, "upper grain": 57.0}, "percent_that_must_reflect_for_want_of_a_channel_at_the_same_wavevector_of_this_cell": {"lower grain": 8.0, "upper grain": 10.0}, "change_in_the_resistance_on_every_other_k_point_percent": -0.2}}, "its_range_across_methods_as_percent_of_their_mean": 6.6, "resistivity_that_one_such_boundary_across_a_line_every_10_nm_would_add_uOhm_cm": {"r²SCAN": 21.0, "PBEsol": 20.3, "LAK": 21.7}, "resistance_over_that_of_a_wall_that_scatters_every_electron_at_random": {"r²SCAN": 1.3, "PBEsol": 1.2, "LAK": 1.3}, "copper_by_the_same_methods": {"of": "the mean of six asymmetric high-angle grain boundaries", "specific_resistance_fOhm_m2": {"r²SCAN": 0.185, "PBEsol": 0.184, "LAK": 0.19}, "this_one's_over_that": {"r²SCAN": 11, "PBEsol": 11, "LAK": 11}}, "another_form_of_this_boundary": {"about": "In r²SCAN, the highest form on which one of the searches ended, as the relaxation's mesh ranked them.", "energy_J_m2": 1.15, "specific_resistance_fOhm_m2": 2.13}, "the_boundary": {"about": "In r²SCAN, against the perfect crystal with as many atoms. An atom is disturbed if its dozen or so nearest neighbours lie, as a root mean square, over 0.23 Å from their places on either side, where one of the wrong element counts as missing.", "repeat's_area_A2": 116.9, "excess_volume_A3_per_A2": 0.15, "disturbed_atoms_per_nm2": 47.9, "thickness_of_their_layer_A": 8.4, "change_in_pairs_within_2.52_A_per_nm2": {"Si–Si": 5.1, "Si–Ni": -14.5, "Ni–Ni": 5.1}, "shortest_distances_A": {"Si–Si": {"here": 2.47, "in_the_bulk": 2.65}, "Si–Ni": {"here": 2.2, "in_the_bulk": 2.26}, "Ni–Ni": {"here": 2.4, "in_the_bulk": 2.64}}, "roomiest_hole's_distance_to_its_atoms_A": {"here": 2.19, "in_the_bulk": 1.93}}, "structure": {"repeat_in_the_plane_A": [[8.2657, 0.0, 0.0], [2.2569, 14.1438, 0.0]], "lower_crystal": {"fills_the_heights_below_A": -0.187, "vectors_A": [[-8.2657, 0.0, 0.0], [-2.2569, -14.1438, 0.0], [1.8055, 5.7774, 0.8143]], "atoms_A": [["Ni", -0.797, 4.968, -0.026], ["Ni", 1.933, 7.508, -1.693], ["Ni", 3.054, 9.176, 0.026], ["Ni", 0.324, 6.636, 1.693], ["Si", 2.015, 5.151, -2.074], ["Si", -0.088, 7.199, -0.505], ["Si", 0.242, 8.993, 2.074], ["Si", 2.345, 6.945, 0.505]]}, "atoms_between_A": [["Ni", 3.263, 4.941, -0.068], ["Ni", 3.079, 9.152, -0.015], ["Ni", 7.444, 4.992, 0.015], ["Ni", 7.26, 9.203, 0.068], ["Si", 9.988, 12.966, 0.335], ["Si", 5.211, 8.324, 0.386], ["Si", 7.175, 11.565, 0.448], ["Si", 2.332, 6.965, 0.527], ["Ni", 5.122, 10.673, 0.741], ["Ni", 9.281, 10.714, 0.783], ["Ni", 2.594, 0.796, 0.813], ["Ni", 6.777, 0.847, 0.874], ["Si", 1.254, 4.637, 1.134], ["Si", 6.974, 14.104, 1.214], ["Si", 6.679, 3.215, 1.258], ["Si", 4.174, 12.706, 1.312], ["Ni", 4.622, 2.328, 1.524], ["Ni", 0.547, 2.376, 1.571], ["Ni", 4.399, 6.629, 1.677], ["Ni", 8.574, 6.664, 1.711], ["Si", 3.086, 10.389, 1.843], ["Si", 6.494, 5.759, 2.039], ["Si", 3.716, 4.373, 2.133], ["Si", 8.47, 9.002, 2.151], ["Ni", 2.327, 8.172, 2.457], ["Ni", 6.211, 12.325, 2.48], ["Ni", 6.42, 8.084, 2.516], ["Ni", 2.14, 12.375, 2.517], ["Si", 2.598, 2.02, 2.704], ["Si", 8.334, 11.506, 2.78], ["Si", 8.03, 0.59, 2.856], ["Si", 5.426, 10.13, 2.991], ["Ni", 4.158, 13.928, 3.21], ["Ni", 8.228, 13.801, 3.251], ["Ni", 5.78, 3.971, 3.298], ["Ni", 1.693, 4.052, 3.312], ["Si", 7.894, 3.172, 3.571], ["Si", 5.002, 1.671, 3.661], ["Si", 4.376, 7.804, 3.68], ["Si", 1.642, 6.393, 3.703], ["Ni", 7.773, 5.587, 4.0], ["Ni", 3.348, 9.939, 4.017], ["Ni", 3.736, 5.544, 4.024], ["Ni", 7.454, 9.863, 4.106], ["Si", 6.114, 13.454, 4.45], ["Si", 3.322, 12.211, 4.568], ["Si", 9.636, 9.004, 4.62], ["Ni", 7.072, 1.376, 4.827], ["Ni", 9.474, 11.379, 4.867], ["Ni", 3.0, 1.443, 4.889], ["Si", 6.92, 7.71, 4.893], ["Ni", 5.352, 11.26, 5.019], ["Si", 0.931, 0.581, 5.183], ["Si", 2.969, 3.839, 5.324], ["Si", 5.828, 5.064, 5.356], ["Ni", 0.92, 2.884, 5.522], ["Si", 8.443, 13.374, 5.534], ["Ni", 5.069, 2.851, 5.537], ["Ni", 9.039, 7.079, 5.65], ["Ni", 4.919, 7.059, 5.757], ["Si", 3.92, 9.066, 6.001], ["Si", 7.502, 11.028, 6.074], ["Si", 8.392, 4.904, 6.091], ["Ni", 2.256, 13.166, 6.549], ["Si", 7.108, 2.792, 6.586], ["Si", 2.874, 6.599, 6.634], ["Ni", 6.099, 9.22, 6.673], ["Ni", 6.39, 13.005, 6.755], ["Si", 4.12, 1.218, 6.936], ["Si", 4.254, 12.178, 6.955], ["Si", 1.824, 10.971, 7.114], ["Ni", 1.897, 8.685, 7.141], ["Ni", 2.026, 0.405, 7.262], ["Ni", 6.318, 0.619, 7.3], ["Si", 7.856, 8.007, 7.365], ["Si", 4.418, 3.748, 7.456], ["Ni", 2.332, 4.506, 7.479], ["Si", 1.175, 2.518, 7.792], ["Ni", 8.844, 6.074, 7.942], ["Ni", 4.764, 5.848, 8.01], ["Ni", 3.996, 10.109, 8.096], ["Si", 6.892, 4.898, 8.108], ["Si", 6.123, 11.038, 8.152], ["Ni", 8.202, 10.087, 8.159], ["Si", 8.272, 0.308, 8.547], ["Si", 4.836, 8.027, 8.797], ["Ni", 7.4, 2.608, 8.815], ["Ni", 3.192, 2.417, 8.83], ["Ni", 2.691, 7.033, 9.054], ["Si", 5.326, 1.75, 9.076], ["Ni", 6.831, 6.98, 9.145], ["Si", 9.258, 11.831, 9.279], ["Si", 2.013, 9.315, 9.281], ["Si", 6.288, 13.228, 9.35], ["Ni", 8.452, 13.91, 9.683], ["Ni", 4.231, 14.112, 9.719], ["Si", 3.347, 4.934, 9.72], ["Ni", 5.44, 3.999, 9.771], ["Ni", 1.264, 3.977, 9.781], ["Si", 7.808, 8.834, 10.096], ["Si", 8.881, 6.362, 10.13], ["Ni", 7.091, 11.14, 10.236], ["Si", 4.94, 10.199, 10.317], ["Ni", 2.881, 11.095, 10.404], ["Si", 1.998, 1.989, 10.754], ["Ni", 8.16, 1.075, 10.797], ["Ni", 4.082, 1.0, 10.797], ["Si", 7.479, 3.37, 10.925], ["Si", 6.397, 5.788, 11.0], ["Ni", 5.732, 8.164, 11.071], ["Si", 3.636, 7.191, 11.167], ["Ni", 1.568, 8.144, 11.2], ["Ni", 5.061, 12.304, 11.408], ["Si", 3.0, 13.203, 11.439], ["Ni", 9.139, 12.306, 11.541], ["Si", 5.03, 2.845, 11.807], ["Si", 6.11, 0.415, 11.823], ["Ni", 4.328, 5.108, 11.924], ["Si", 2.209, 4.218, 12.02], ["Ni", 8.429, 5.157, 12.026], ["Si", 1.669, 10.28, 12.234], ["Ni", 3.723, 9.331, 12.242], ["Ni", 7.795, 9.41, 12.292], ["Si", 7.046, 11.657, 12.461], ["Si", 5.937, 14.007, 12.7], ["Ni", 2.977, 2.173, 12.845], ["Ni", 7.055, 2.221, 12.877], ["Si", 0.84, 1.258, 12.945], ["Si", 8.53, 7.334, 13.015], ["Ni", 2.332, 6.381, 13.061], ["Ni", 6.405, 6.425, 13.153], ["Si", 5.738, 8.718, 13.269], ["Si", 4.635, 11.128, 13.38], ["Ni", 3.874, 13.365, 13.666], ["Si", 10.031, 12.474, 13.712], ["Ni", 7.962, 13.364, 13.732], ["Si", 7.16, 4.369, 13.882], ["Ni", 0.956, 3.426, 13.932], ["Ni", 5.031, 3.466, 13.984], ["Si", 4.347, 5.74, 14.117], ["Si", 3.29, 8.168, 14.166], ["Ni", 2.578, 10.45, 14.412], ["Ni", 6.649, 10.496, 14.427], ["Si", 8.723, 9.563, 14.446], ["Si", 5.777, 1.401, 14.714], ["Ni", 7.839, 0.467, 14.796], ["Ni", 3.66, 0.502, 14.854], ["Si", 2.971, 2.792, 15.008]], "upper_crystal": {"fills_the_heights_above_A": 15.007, "vectors_A": [[-8.2657, 0.0, 0.0], [-2.2569, -14.1438, 0.0], [-1.3542, -2.9483, 0.8143]], "atoms_A": [["Ni", -0.158, 4.535, 16.045], ["Ni", 2.572, 1.623, 16.909], ["Ni", 3.693, 0.521, 14.783], ["Ni", 0.963, 3.433, 13.919], ["Si", 2.654, 3.771, 17.953], ["Si", 0.551, 2.261, 15.861], ["Si", 0.881, 1.285, 12.875], ["Si", 2.984, 2.795, 14.968]]}}, "notes_on_the_results": {"doubts": ["Fewer than two of the independent searches ended on a form that r²SCAN puts within 0.03 J/m² of this one, so a lower one may well exist.", "In r²SCAN and PBEsol: a crystal's potential in the slab strays from its bulk's by over 0.15 eV somewhere, so the slab may be too short."]}, "run_times": ["r²SCAN relaxation of the bulk, in our DFT code (8 atoms): 39 s on 16 vCPUs (AMD EPYC).", "search for the boundary's low forms, on the learned potentials PET-MAD-XS and PET-MAD, 5 runs: 7,292 to 7,360 s each on 32 vCPUs (AMD EPYC, Intel Xeon).", "anneals by molecular dynamics, and relaxations with a learned potential, and not DFT, 3 runs (292 to 316 atoms): 681 to 716 s each on one shared H100.", "r²SCAN relaxation of a form of the boundary, in our DFT code, 20 runs (292 to 316 atoms): 12 to 20 s each on one H200.", "r²SCAN single points of the grains' perfect crystals, in our DFT code, 2 runs (8 atoms): 7 to 19 s each on one H200.", "r²SCAN single point of the bicrystal, in our DFT code, 2 runs (292 atoms): 65 to 68 s each on one H200.", "PBEsol relaxation of the bulk, in our DFT code (8 atoms): 23 s on 16 vCPUs (AMD EPYC).", "PBEsol single point of the bicrystal, in our DFT code (292 atoms): 38 s on one H200.", "PBEsol single points of the grains' perfect crystals, in our DFT code (8 atoms): 12 s on one H200.", "RPBE relaxation of the bulk, in our DFT code (8 atoms): 23 s on 16 vCPUs (AMD EPYC).", "RPBE single point of the bicrystal, in our DFT code (292 atoms): 31 s on one H200.", "RPBE single points of the grains' perfect crystals, in our DFT code (8 atoms): 18 s on one H200.", "r²SCAN transmission in our DFT code, 2 runs (444 atoms): 224 to 285 s each on one H200.", "PBEsol transmission in our DFT code (444 atoms): 197 s on one H200.", "LAK transmission in our DFT code (444 atoms): 295 s on one H200."]}